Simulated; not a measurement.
{"formula": "Cu2CdGeTe2Se2", "space_group": "Fmm2", "property": "electronic permittivity and Born charges", "method": {"name": "HSE06 perturbation theory, with the ions held, on the structure from r²SCAN+rVV10", "program": "dft", "known_error": "In our tests of HSE06 on 19 crystals without moments, the electronic permittivity was typically 2% from the measured one, and at worst 35% too low."}, "notes": ["HSE06, or a U, can also open a gap in a crystal that is really a metal, and an insulator's response then doesn't apply to it.", "The structure's stability wasn't tested in HSE06.", "The remaining notes are on the crystal's structure and ground state.", "The ground state's two gaps alone don't show whether spin–orbit coupling has inverted the bands.", "r²SCAN+rVV10 puts Cu's and Ag's filled d levels too high, so such a compound's gap is typically 0.6 to 1.1 eV too narrow, and can close."], "caution": "Some of these results are doubtful; see the notes after them.", "structure": {"cell": {"a": 8.407, "b": 8.452, "c": 11.439}, "sites": [["Cu", "8b", 0.25, 0.25, 0], ["Cd", "4a", 0, 0, 0.2255], ["Ge", "4a", 0, 0, 0.732], ["Te", "8c", 0, 0.2381, 0.8752], ["Se", "8d", 0.2285, 0, 0.6016]], "relaxed_in": "r²SCAN+rVV10", "starting_structure": "a calculated one from the Open Quantum Materials Database"}, "values": {"electronic_permittivity": null, "refractive_index": null, "principal_refractive_indices": null, "birefringence": null, "reflectance_below_the_gap": null, "electronic_polarisability_Å3_per_formula_unit": null, "electronic_permittivity_tensor": null, "born_charges_e": null}, "ground_state": {"method": "r²SCAN+rVV10", "program": "dft", "energy_above_hull_meV_per_atom": 30, "magnetic_order": "none"}, "notes_on_the_results": {"notes": ["The numbers that follow are only as calculated, and are too unsure to count as results. The response to a field didn't converge with the k-points of our usual mesh, and no finer one was run.", "Electronic permittivity ε∞, with the ions held: 8.37 along a, 9.11 along b and 9.25 along c, with a mean of 8.91. Well below the gap and above the vibrations, the mean gives a refractive index of 2.985, and the birefringence is 0.147.", "Born charges in e, as means over directions: Cu +0.91, Cd +2.42 (principal values +2.00, +2.51 and +2.75), Ge +2.45 (principal values +2.22, +2.46 and +2.68), Te −1.39 (principal values −2.04, −1.33 and −0.81), Se −1.95 (principal values −2.68, −1.64 and −1.54).", "The crystal has no gap in r²SCAN+rVV10, and a separate run found one of 0.61 eV in HSE06. Band gap in HSE06, with spin–orbit coupling: 0.50 eV, against 0.61 eV without it.", "Where the gap without exact exchange is narrow or closed, as it is here, HSE06's electronic permittivity can be far off."]}, "run_times": {"this_property": ["HSE06 single point (8 atoms, 45 k-points): 29 s on 16 vCPUs (AMD EPYC).", "HSE06 DFPT permittivity and Born charges with their ground state (8 atoms, 45 k-points): 18 min on 16 vCPUs (AMD EPYC).", "Together these used 4.8 vCPU-hours."]}}